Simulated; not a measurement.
{"material": "amorphous Y₀.₉Si₀.₁O₁.₃₃N₀.₁₅ on GaN", "family": "amorphous insulators on GaN and silicon carbide", "design": {"channel": "GaN", "host": "Y", "guest": "Si", "share": 0.1, "nitrogen": 0.1}, "what": "one periodic stack of amorphous Y₀.₉Si₀.₁O₁.₃₃N₀.₁₅ and GaN(0001), with two interfaces", "formula": "Ga120Y39H18N127O65Si4", "method": "Quenched from the melt with the learned potential PET-MAD, and partly relaxed in r²SCAN with the channel's inner planes held. The barriers use this stack's line-up, HSE06 edges for the channel, and dielectric-dependent PBE0 edges for the vibrating glass. The channel is two mirrored halves, whose backs are capped with hydrogen and face each other across a gap.", "check_against_measurements": {"summary": "Barriers for holes were compared with 18 photoemission values from three groups, mostly of simple oxides on GaN. A change of insulator within one group's values was 0.63 eV off, against 1.03 eV for predicting no change, but among the metal oxides alone it was hardly better than predicting no change. Barriers for electrons failed the same check (1.6 eV off, no better than no change), and oxynitrides, the interface's own dipole and the other properties are unchecked.", "properties": {"barrier for holes": {"bar": "missed, with an error in a change of 0.63 eV, where 0.5 was allowed and predicting no change gives 1.03", "least_change_taken_as_resolved": "0.65 eV"}}, "failed": {"barrier for electrons": "an error in a change of 1.63 eV, against a bar of 0.50 and 1.60 for predicting no change"}}, "known_limit": "Against 12 measured cases on GaN and SiC, ten of this method's conduction edges were within about 0.8 eV, as often high as low. MgO's was about 3 eV too low, and that of an oxide of Al and Ti 1.5 eV too high. So a change in the barrier for electrons between insulators was no better than predicting none.", "caveats": ["By our own rule, a cell is partly crystallised if its cations' strongest Bragg peak is over half a perfect crystal's. Glassy ones have 0.15 to 0.4 of it, and some lie between.", "The hybrid's gaps of these glasses can miss those of real films by about 2 eV either way. Silica's is 9.9 eV against a measured 8.9 (Afanas'ev and Stesmans, 2000), and MgO's barriers on GaN are 2.3 eV for holes and 0.1 for electrons, against a measured 1.2 and 2.8 (Supardan and colleagues, 2019)."], "quench_ps": 13.8, "partly_crystallised": false, "strongest_bragg_peak_of_the_cations": 0.454, "barriers_ev": {"electrons": 1.465, "holes": 0.089}, "r2scan_gap_at_one_k_point_ev": 1.343, "largest_force_left_ev_angstrom": 0.07, "structure_from_learned_potential": {"lattice_angstrom": [[9.567, 5.524, 0.0], [-9.567, 5.524, 0.0], [0.0, 0.0, 47.166]], "sites_fractional": [["Ga", 0.9923, 0.5189, 0.5954], ["Ga", 0.1681, 0.8337, 0.5859], ["Ga", 0.994, 0.0046, 0.5952], ["Ga", 0.1708, 0.3444, 0.6026], ["Ga", 0.3223, 0.663, 0.5973], ["Ga", 0.3158, 0.1596, 0.5961], ["Ga", 0.5124, 0.5143, 0.5966], ["Ga", 0.6652, 0.8446, 0.5931], ["Ga", 0.4868, 0.9888, 0.5984], ["Ga", 0.6537, 0.3169, 0.5944], ["Ga", 0.8469, 0.6652, 0.593], ["Ga", 0.846, 0.1812, 0.5944], ["N", 0.165, 0.6668, 0.579], ["N", 0.3336, 0.0045, 0.5801], ["N", 0.1585, 0.174, 0.5825], ["N", 0.3379, 0.5037, 0.5842], ["N", 0.488, 0.8271, 0.5814], ["N", 0.4906, 0.3314, 0.5837], ["N", 0.6797, 0.6784, 0.5818], ["N", 0.8352, 0.0095, 0.5802], ["N", 0.6628, 0.1554, 0.5824], ["N", 0.8157, 0.4869, 0.5789], ["N", 0.0028, 0.8417, 0.5804], ["N", 0.0097, 0.3537, 0.5833], ["Ga", 0.167, 0.6643, 0.5383], ["Ga", 0.3365, 0.0031, 0.5389], ["Ga", 0.1656, 0.1689, 0.541], ["Ga", 0.3331, 0.4997, 0.5417], ["Ga", 0.4971, 0.8324, 0.5403], ["Ga", 0.4989, 0.3336, 0.541], ["Ga", 0.6677, 0.6677, 0.54], ["Ga", 0.8338, 0.0016, 0.5394], ["Ga", 0.6664, 0.1644, 0.5406], ["Ga", 0.8313, 0.4974, 0.5387], ["Ga", 0.9987, 0.835, 0.5384], ["Ga", 0.0031, 0.3367, 0.5412], ["N", 0.0, 0.5, 0.5262], ["N", 0.1667, 0.8333, 0.5262], ["N", 0.0, 0.0, 0.5262], ["N", 0.1667, 0.3333, 0.5262], ["N", 0.3333, 0.6667, 0.5262], ["N", 0.3333, 0.1667, 0.5262], ["N", 0.5, 0.5, 0.5262], ["N", 0.6667, 0.8333, 0.5262], ["N", 0.5, 0.0, 0.5262], ["N", 0.6667, 0.3333, 0.5262], ["N", 0.8333, 0.6667, 0.5262], ["N", 0.8333, 0.1667, 0.5262], ["Ga", 0.0, 0.5, 0.4847], ["Ga", 0.1667, 0.8333, 0.4847], ["Ga", 0.0, 0.0, 0.4847], ["Ga", 0.1667, 0.3333, 0.4847], ["Ga", 0.3333, 0.6667, 0.4847], ["Ga", 0.3333, 0.1667, 0.4847], ["Ga", 0.5, 0.5, 0.4847], ["Ga", 0.6667, 0.8333, 0.4847], ["Ga", 0.5, 0.0, 0.4847], ["Ga", 0.6667, 0.3333, 0.4847], ["Ga", 0.8333, 0.6667, 0.4847], ["Ga", 0.8333, 0.1667, 0.4847], ["N", 0.1667, 0.6667, 0.4712], ["N", 0.3333, 1.0, 0.4712], ["N", 0.1667, 0.1667, 0.4712], ["N", 0.3333, 0.5, 0.4712], ["N", 0.5, 0.8333, 0.4712], ["N", 0.5, 0.3333, 0.4712], ["N", 0.6667, 0.6667, 0.4712], ["N", 0.8333, 1.0, 0.4712], ["N", 0.6667, 0.1667, 0.4712], ["N", 0.8333, 0.5, 0.4712], ["N", 0.0, 0.8333, 0.4712], ["N", 1.0, 0.3333, 0.4712], ["Ga", 0.1667, 0.6667, 0.4297], ["Ga", 0.3333, 1.0, 0.4297], ["Ga", 0.1667, 0.1667, 0.4297], ["Ga", 0.3333, 0.5, 0.4297], ["Ga", 0.5, 0.8333, 0.4297], ["Ga", 0.5, 0.3333, 0.4297], ["Ga", 0.6667, 0.6667, 0.4297], ["Ga", 0.8333, 1.0, 0.4297], ["Ga", 0.6667, 0.1667, 0.4297], ["Ga", 0.8333, 0.5, 0.4297], ["Ga", 0.0, 0.8333, 0.4297], ["Ga", 1.0, 0.3333, 0.4297], ["N", 0.0, 0.5, 0.4161], ["N", 0.1667, 0.8333, 0.4161], ["N", 0.0, 0.0, 0.4161], ["N", 0.1667, 0.3333, 0.4161], ["N", 0.3333, 0.6667, 0.4161], ["N", 0.3333, 0.1667, 0.4161], ["N", 0.5, 0.5, 0.4161], ["N", 0.6667, 0.8333, 0.4161], ["N", 0.5, 0.0, 0.4161], ["N", 0.6667, 0.3333, 0.4161], ["N", 0.8333, 0.6667, 0.4161], ["N", 0.8333, 0.1667, 0.4161], ["Ga", 0.0, 0.5, 0.3746], ["Ga", 0.1667, 0.8333, 0.3746], ["Ga", 0.0, 0.0, 0.3746], ["Ga", 0.1667, 0.3333, 0.3746], ["Ga", 0.3333, 0.6667, 0.3746], ["Ga", 0.3333, 0.1667, 0.3746], ["Ga", 0.5, 0.5, 0.3746], ["Ga", 0.6667, 0.8333, 0.3746], ["Ga", 0.5, 0.0, 0.3746], ["Ga", 0.6667, 0.3333, 0.3746], ["Ga", 0.8333, 0.6667, 0.3746], ["Ga", 0.8333, 0.1667, 0.3746], ["N", 0.1667, 0.6667, 0.361], ["N", 0.3333, 1.0, 0.361], ["N", 0.1667, 0.1667, 0.361], ["N", 0.3333, 0.5, 0.361], ["N", 0.5, 0.8333, 0.361], ["N", 0.5, 0.3333, 0.361], ["N", 0.6667, 0.6667, 0.361], ["N", 0.8333, 1.0, 0.361], ["N", 0.6667, 0.1667, 0.361], ["N", 0.8333, 0.5, 0.361], ["N", 0.0, 0.8333, 0.361], ["N", 1.0, 0.3333, 0.361], ["H", 0.3333, 1.0, 0.3394], ["H", 0.1667, 0.1667, 0.3394], ["H", 0.3333, 0.5, 0.3394], ["H", 0.5, 0.8333, 0.3394], ["H", 0.6667, 0.6667, 0.3394], ["H", 0.6667, 0.1667, 0.3394], ["H", 0.8333, 0.5, 0.3394], ["H", 0.0, 0.8333, 0.3394], ["H", 1.0, 0.3333, 0.3394], ["Ga", 0.005, 0.4987, 0.9996], ["Ga", 0.1688, 0.8292, 0.9967], ["Ga", 0.0056, 0.0037, 0.9998], ["Ga", 0.1753, 0.3401, 0.9996], ["Ga", 0.3341, 0.6664, 0.9995], ["Ga", 0.3326, 0.1644, 0.9979], ["Ga", 0.4988, 0.4957, 0.001], ["Ga", 0.669, 0.8363, 0.0005], ["Ga", 0.5015, 0.0001, 0.007], ["Ga", 0.6698, 0.3328, 0.9993], ["Ga", 0.8351, 0.6656, 0.0077], ["Ga", 0.8429, 0.1692, 0.9975], ["N", 0.1683, 0.6675, 0.0135], ["N", 0.3318, 0.997, 0.013], ["N", 0.1713, 0.1684, 0.0135], ["N", 0.3393, 0.5051, 0.0147], ["N", 0.5018, 0.8334, 0.0144], ["N", 0.5016, 0.3289, 0.0133], ["N", 0.6677, 0.6666, 0.0141], ["N", 0.8368, 0.0014, 0.0133], ["N", 0.6724, 0.1668, 0.0127], ["N", 0.8352, 0.498, 0.0139], ["N", 0.0044, 0.8338, 0.0128], ["N", 0.004, 0.3335, 0.0138], ["Ga", 0.167, 0.6669, 0.0545], ["Ga", 0.3312, 0.9998, 0.0552], ["Ga", 0.1678, 0.1678, 0.0546], ["Ga", 0.3332, 0.5003, 0.0553], ["Ga", 0.4996, 0.8314, 0.0559], ["Ga", 0.4997, 0.3321, 0.0546], ["Ga", 0.665, 0.6664, 0.056], ["Ga", 0.8343, 0.0011, 0.0546], ["Ga", 0.6697, 0.1683, 0.0552], ["Ga", 0.834, 0.4979, 0.0558], ["Ga", 0.0029, 0.8357, 0.0554], ["Ga", 0.001, 0.3332, 0.0547], ["N", 0.0, 0.5, 0.0686], ["N", 0.1667, 0.8333, 0.0686], ["N", 0.0, 0.0, 0.0686], ["N", 0.1667, 0.3333, 0.0686], ["N", 0.3333, 0.6667, 0.0686], ["N", 0.3333, 0.1667, 0.0686], ["N", 0.5, 0.5, 0.0686], ["N", 0.6667, 0.8333, 0.0686], ["N", 0.5, 0.0, 0.0686], ["N", 0.6667, 0.3333, 0.0686], ["N", 0.8333, 0.6667, 0.0686], ["N", 0.8333, 0.1667, 0.0686], ["Ga", 0.0, 0.5, 0.1101], ["Ga", 0.1667, 0.8333, 0.1101], ["Ga", 0.0, 0.0, 0.1101], ["Ga", 0.1667, 0.3333, 0.1101], ["Ga", 0.3333, 0.6667, 0.1101], ["Ga", 0.3333, 0.1667, 0.1101], ["Ga", 0.5, 0.5, 0.1101], ["Ga", 0.6667, 0.8333, 0.1101], ["Ga", 0.5, 0.0, 0.1101], ["Ga", 0.6667, 0.3333, 0.1101], ["Ga", 0.8333, 0.6667, 0.1101], ["Ga", 0.8333, 0.1667, 0.1101], ["N", 0.1667, 0.6667, 0.1237], ["N", 0.3333, 1.0, 0.1237], ["N", 0.1667, 0.1667, 0.1237], ["N", 0.3333, 0.5, 0.1237], ["N", 0.5, 0.8333, 0.1237], ["N", 0.5, 0.3333, 0.1237], ["N", 0.6667, 0.6667, 0.1237], ["N", 0.8333, 1.0, 0.1237], ["N", 0.6667, 0.1667, 0.1237], ["N", 0.8333, 0.5, 0.1237], ["N", 0.0, 0.8333, 0.1237], ["N", 1.0, 0.3333, 0.1237], ["Ga", 0.1667, 0.6667, 0.1652], ["Ga", 0.3333, 1.0, 0.1652], ["Ga", 0.1667, 0.1667, 0.1652], ["Ga", 0.3333, 0.5, 0.1652], ["Ga", 0.5, 0.8333, 0.1652], ["Ga", 0.5, 0.3333, 0.1652], ["Ga", 0.6667, 0.6667, 0.1652], ["Ga", 0.8333, 1.0, 0.1652], ["Ga", 0.6667, 0.1667, 0.1652], ["Ga", 0.8333, 0.5, 0.1652], ["Ga", 0.0, 0.8333, 0.1652], ["Ga", 1.0, 0.3333, 0.1652], ["N", 0.0, 0.5, 0.1788], ["N", 0.1667, 0.8333, 0.1788], ["N", 0.0, 0.0, 0.1788], ["N", 0.1667, 0.3333, 0.1788], ["N", 0.3333, 0.6667, 0.1788], ["N", 0.3333, 0.1667, 0.1788], ["N", 0.5, 0.5, 0.1788], ["N", 0.6667, 0.8333, 0.1788], ["N", 0.5, 0.0, 0.1788], ["N", 0.6667, 0.3333, 0.1788], ["N", 0.8333, 0.6667, 0.1788], ["N", 0.8333, 0.1667, 0.1788], ["Ga", 0.0, 0.5, 0.2203], ["Ga", 0.1667, 0.8333, 0.2203], ["Ga", 0.0, 0.0, 0.2203], ["Ga", 0.1667, 0.3333, 0.2203], ["Ga", 0.3333, 0.6667, 0.2203], ["Ga", 0.3333, 0.1667, 0.2203], ["Ga", 0.5, 0.5, 0.2203], ["Ga", 0.6667, 0.8333, 0.2203], ["Ga", 0.5, 0.0, 0.2203], ["Ga", 0.6667, 0.3333, 0.2203], ["Ga", 0.8333, 0.6667, 0.2203], ["Ga", 0.8333, 0.1667, 0.2203], ["N", 0.1667, 0.6667, 0.2338], ["N", 0.3333, 1.0, 0.2338], ["N", 0.1667, 0.1667, 0.2338], ["N", 0.3333, 0.5, 0.2338], ["N", 0.5, 0.8333, 0.2338], ["N", 0.5, 0.3333, 0.2338], ["N", 0.6667, 0.6667, 0.2338], ["N", 0.8333, 1.0, 0.2338], ["N", 0.6667, 0.1667, 0.2338], ["N", 0.8333, 0.5, 0.2338], ["N", 0.0, 0.8333, 0.2338], ["N", 1.0, 0.3333, 0.2338], ["H", 0.3333, 1.0, 0.2555], ["H", 0.1667, 0.1667, 0.2555], ["H", 0.3333, 0.5, 0.2555], ["H", 0.5, 0.8333, 0.2555], ["H", 0.6667, 0.6667, 0.2555], ["H", 0.6667, 0.1667, 0.2555], ["H", 0.8333, 0.5, 0.2555], ["H", 0.0, 0.8333, 0.2555], ["H", 1.0, 0.3333, 0.2555], ["O", 0.5031, 0.4869, 0.9625], ["O", 0.132, 0.3494, 0.7892], ["O", 0.4863, 0.6972, 0.6815], ["O", 0.6818, 0.3329, 0.9603], ["O", 0.6534, 0.3908, 0.8955], ["Y", 0.4685, 0.6526, 0.7292], ["O", 0.2396, 0.1875, 0.7493], ["O", 0.6901, 0.9738, 0.8015], ["N", 0.8338, 0.2967, 0.8178], ["O", 0.1833, 0.1656, 0.9017], ["O", 0.1808, 0.6129, 0.6973], ["Y", 0.4529, 0.8605, 0.7786], ["Y", 0.6366, 0.0971, 0.831], ["Y", 0.0085, 0.1518, 0.6616], ["O", 0.5285, 0.2103, 0.8546], ["Si", 0.5936, 0.2241, 0.887], ["Y", 0.9558, 0.4182, 0.863], ["O", 0.8873, 0.2174, 0.6341], ["O", 0.8473, 0.0256, 0.9045], ["O", 0.6462, 0.2905, 0.6338], ["Y", 0.1093, 0.3125, 0.7423], ["N", 0.7373, 0.2013, 0.8858], ["O", 0.4672, 0.5952, 0.7747], ["Y", 0.2347, 0.3878, 0.8813], ["O", 0.3196, 0.1713, 0.7004], ["Y", 0.4973, 0.647, 0.938], ["Y", 0.937, 0.1796, 0.8058], ["O", 0.696, 0.664, 0.9191], ["O", 0.5711, 0.5673, 0.635], ["Y", 0.0606, 0.849, 0.648], ["O", 0.8011, 0.7881, 0.7952], ["O", 0.8551, 0.7323, 0.6717], ["O", 0.8678, 0.1859, 0.959], ["O", 0.3639, 0.5999, 0.9002], ["O", 0.6883, 0.6903, 0.7339], ["Y", 0.8338, 0.8715, 0.9345], ["O", 0.0873, 0.7318, 0.7339], ["O", 0.5047, 0.3499, 0.7394], ["O", 0.0023, 0.8647, 0.9065], ["N", 0.182, 0.3494, 0.6435], ["O", 0.6104, 0.1447, 0.6914], ["Y", 0.0136, 0.0069, 0.8714], ["Y", 0.9405, 0.7517, 0.822], ["Si", 0.1545, 0.6318, 0.7312], ["O", 0.2678, 0.2982, 0.8423], ["O", 0.7842, 0.5105, 0.7438], ["Si", 0.3492, 0.2917, 0.7246], ["O", 0.9558, 0.9639, 0.6344], ["O", 0.8847, 0.1053, 0.8534], ["O", 0.8388, 0.7958, 0.8559], ["N", 0.9604, 0.6333, 0.6253], ["O", 0.2634, 0.8192, 0.8997], ["O", 0.5533, 0.563, 0.8329], ["Y", 0.7458, 0.1016, 0.721], ["O", 0.0419, 0.3405, 0.9034], ["Y", 0.4196, 0.1431, 0.6616], ["Y", 0.3898, 0.4668, 0.6667], ["Y", 0.6688, 0.3503, 0.7108], ["O", 0.8563, 0.4784, 0.6846], ["Y", 0.8486, 0.6442, 0.8927], ["O", 0.2543, 0.6397, 0.6349], ["Y", 0.233, 0.9835, 0.9237], ["O", 0.2025, 0.3603, 0.9619], ["O", 0.3416, 0.1504, 0.9594], ["O", 0.0118, 0.0051, 0.961], ["O", 0.4651, 0.1391, 0.9088], ["O", 0.9047, 0.1336, 0.7569], ["O", 0.6931, 0.2346, 0.7504], ["Y", 0.853, 0.3438, 0.9321], ["Y", 0.678, 0.0943, 0.6509], ["O", 0.8826, 0.569, 0.8519], ["Y", 0.8818, 0.6909, 0.7166], ["Y", 0.8638, 0.4154, 0.7747], ["Y", 0.803, 0.8969, 0.7575], ["O", 0.221, 0.8993, 0.6803], ["O", 0.6594, 0.8267, 0.9622], ["Y", 0.634, 0.5438, 0.7719], ["O", 0.1199, 0.9672, 0.835], ["N", 0.6084, 0.9218, 0.8665], ["Y", 0.0589, 0.2024, 0.9366], ["O", 0.9628, 0.5373, 0.9054], ["O", 0.0013, 0.5017, 0.9614], ["Y", 0.3489, 0.7913, 0.6669], ["O", 0.4499, 0.0388, 0.806], ["O", 0.4175, 0.7354, 0.8213], ["N", 0.4538, 0.9782, 0.6381], ["O", 0.1728, 0.8254, 0.958], ["Y", 0.5135, 0.3269, 0.9378], ["O", 0.6072, 0.8966, 0.7423], ["O", 0.9827, 0.2762, 0.6973], ["Y", 0.701, 0.8003, 0.6626], ["Y", 0.6547, 0.794, 0.8308], ["Y", 0.3669, 0.7513, 0.8688], ["Y", 0.1695, 0.6496, 0.9326], ["Y", 0.6538, 0.4391, 0.8356], ["O", 0.2519, 0.0918, 0.6326], ["Y", 0.4868, 0.1755, 0.768], ["O", 0.0479, 0.4808, 0.7458], ["O", 0.3431, 0.68, 0.9612], ["O", 0.362, 0.9743, 0.7512], ["Y", 0.329, 0.4978, 0.8126], ["Y", 0.3306, 0.1507, 0.8295], ["O", 0.4965, 0.3214, 0.8013], ["Si", 0.7595, 0.0558, 0.8798], ["O", 0.9746, 0.9059, 0.7315], ["O", 0.1827, 0.513, 0.8522], ["N", 0.3191, 0.42, 0.7146], ["O", 0.7771, 0.005, 0.6821], ["Y", 0.0379, 0.4543, 0.6675], ["O", 0.6601, 0.8984, 0.6295], ["O", 0.304, 0.6942, 0.7474], ["Y", 0.7387, 0.5077, 0.6503], ["O", 0.796, 0.5408, 0.7996], ["O", 0.5469, 0.3892, 0.6779], ["Y", 0.1974, 0.9688, 0.7257]]}, "structure_after_r2scan": {"lattice_angstrom": [[9.567, 5.524, 0.0], [-9.567, 5.524, 0.0], [0.0, 0.0, 47.166]], "sites_fractional": [["Ga", 0.992, 0.5189, 0.5955], ["Ga", 0.1681, 0.8335, 0.5867], ["Ga", 0.9937, 0.003, 0.5952], ["Ga", 0.1705, 0.343, 0.6024], ["Ga", 0.3218, 0.662, 0.5972], ["Ga", 0.3155, 0.1585, 0.596], ["Ga", 0.5116, 0.5128, 0.5966], ["Ga", 0.665, 0.8435, 0.5934], ["Ga", 0.4861, 0.9879, 0.5983], ["Ga", 0.6536, 0.3158, 0.5943], ["Ga", 0.8466, 0.6645, 0.5931], ["Ga", 0.8461, 0.1805, 0.5945], ["N", 0.1647, 0.6665, 0.579], ["N", 0.3332, 0.0036, 0.5801], ["N", 0.1579, 0.1724, 0.5825], ["N", 0.3377, 0.503, 0.584], ["N", 0.4882, 0.8261, 0.5814], ["N", 0.4906, 0.3306, 0.5836], ["N", 0.6792, 0.6777, 0.5819], ["N", 0.8349, 0.0087, 0.5804], ["N", 0.6634, 0.1548, 0.5823], ["N", 0.8153, 0.4861, 0.579], ["N", 0.0026, 0.8408, 0.5803], ["N", 0.0092, 0.3532, 0.5833], ["Ga", 0.1671, 0.6645, 0.5385], ["Ga", 0.3363, 0.0029, 0.5391], ["Ga", 0.1654, 0.1687, 0.5411], ["Ga", 0.3331, 0.4997, 0.5418], ["Ga", 0.4971, 0.8323, 0.5405], ["Ga", 0.4987, 0.3334, 0.5411], ["Ga", 0.6679, 0.6679, 0.5403], ["Ga", 0.8338, 0.0016, 0.5396], ["Ga", 0.6664, 0.1643, 0.5407], ["Ga", 0.8311, 0.4973, 0.5389], ["Ga", 0.9989, 0.835, 0.5386], ["Ga", 0.0031, 0.3369, 0.5414], ["N", 0.0, 0.5, 0.5262], ["N", 0.1667, 0.8333, 0.5262], ["N", 0.0, 0.0, 0.5262], ["N", 0.1667, 0.3333, 0.5262], ["N", 0.3333, 0.6667, 0.5262], ["N", 0.3333, 0.1667, 0.5262], ["N", 0.5, 0.5, 0.5262], ["N", 0.6667, 0.8333, 0.5262], ["N", 0.5, 0.0, 0.5262], ["N", 0.6667, 0.3333, 0.5262], ["N", 0.8333, 0.6667, 0.5262], ["N", 0.8333, 0.1667, 0.5262], ["Ga", 0.0, 0.5, 0.4847], ["Ga", 0.1667, 0.8333, 0.4847], ["Ga", 0.0, 0.0, 0.4847], ["Ga", 0.1667, 0.3333, 0.4847], ["Ga", 0.3333, 0.6667, 0.4847], ["Ga", 0.3333, 0.1667, 0.4847], ["Ga", 0.5, 0.5, 0.4847], ["Ga", 0.6667, 0.8333, 0.4847], ["Ga", 0.5, 0.0, 0.4847], ["Ga", 0.6667, 0.3333, 0.4847], ["Ga", 0.8333, 0.6667, 0.4847], ["Ga", 0.8333, 0.1667, 0.4847], ["N", 0.1667, 0.6667, 0.4712], ["N", 0.3333, 1.0, 0.4712], ["N", 0.1667, 0.1667, 0.4712], ["N", 0.3333, 0.5, 0.4712], ["N", 0.5, 0.8333, 0.4712], ["N", 0.5, 0.3333, 0.4712], ["N", 0.6667, 0.6667, 0.4712], ["N", 0.8333, 1.0, 0.4712], ["N", 0.6667, 0.1667, 0.4712], ["N", 0.8333, 0.5, 0.4712], ["N", 0.0, 0.8333, 0.4712], ["N", 1.0, 0.3333, 0.4712], ["Ga", 0.1667, 0.6667, 0.4297], ["Ga", 0.3333, 1.0, 0.4297], ["Ga", 0.1667, 0.1667, 0.4297], ["Ga", 0.3333, 0.5, 0.4297], ["Ga", 0.5, 0.8333, 0.4297], ["Ga", 0.5, 0.3333, 0.4297], ["Ga", 0.6667, 0.6667, 0.4297], ["Ga", 0.8333, 1.0, 0.4297], ["Ga", 0.6667, 0.1667, 0.4297], ["Ga", 0.8333, 0.5, 0.4297], ["Ga", 0.0, 0.8333, 0.4297], ["Ga", 1.0, 0.3333, 0.4297], ["N", 0.0, 0.5, 0.4161], ["N", 0.1667, 0.8333, 0.4161], ["N", 0.0, 0.0, 0.4161], ["N", 0.1667, 0.3333, 0.4161], ["N", 0.3333, 0.6667, 0.4161], ["N", 0.3333, 0.1667, 0.4161], ["N", 0.5, 0.5, 0.4161], ["N", 0.6667, 0.8333, 0.4161], ["N", 0.5, 0.0, 0.4161], ["N", 0.6667, 0.3333, 0.4161], ["N", 0.8333, 0.6667, 0.4161], ["N", 0.8333, 0.1667, 0.4161], ["Ga", 0.0, 0.5, 0.3746], ["Ga", 0.1667, 0.8333, 0.3746], ["Ga", 0.0, 0.0, 0.3746], ["Ga", 0.1667, 0.3333, 0.3746], ["Ga", 0.3333, 0.6667, 0.3746], ["Ga", 0.3333, 0.1667, 0.3746], ["Ga", 0.5, 0.5, 0.3746], ["Ga", 0.6667, 0.8333, 0.3746], ["Ga", 0.5, 0.0, 0.3746], ["Ga", 0.6667, 0.3333, 0.3746], ["Ga", 0.8333, 0.6667, 0.3746], ["Ga", 0.8333, 0.1667, 0.3746], ["N", 0.1667, 0.6667, 0.361], ["N", 0.3333, 1.0, 0.361], ["N", 0.1667, 0.1667, 0.361], ["N", 0.3333, 0.5, 0.361], ["N", 0.5, 0.8333, 0.361], ["N", 0.5, 0.3333, 0.361], ["N", 0.6667, 0.6667, 0.361], ["N", 0.8333, 1.0, 0.361], ["N", 0.6667, 0.1667, 0.361], ["N", 0.8333, 0.5, 0.361], ["N", 0.0, 0.8333, 0.361], ["N", 1.0, 0.3333, 0.361], ["H", 0.3333, 1.0, 0.3394], ["H", 0.1667, 0.1667, 0.3394], ["H", 0.3333, 0.5, 0.3394], ["H", 0.5, 0.8333, 0.3394], ["H", 0.6667, 0.6667, 0.3394], ["H", 0.6667, 0.1667, 0.3394], ["H", 0.8333, 0.5, 0.3394], ["H", 0.0, 0.8333, 0.3394], ["H", 1.0, 0.3333, 0.3394], ["Ga", 0.0048, 0.4985, 0.9991], ["Ga", 0.1689, 0.8287, 0.9964], ["Ga", 0.0054, 0.0033, 0.9994], ["Ga", 0.1747, 0.3394, 0.999], ["Ga", 0.3338, 0.6658, 0.9991], ["Ga", 0.3324, 0.164, 0.9976], ["Ga", 0.4985, 0.4952, 0.0005], ["Ga", 0.669, 0.8358, 0.0001], ["Ga", 0.5015, 0.9999, 0.0063], ["Ga", 0.6695, 0.3324, 0.9989], ["Ga", 0.8351, 0.6652, 0.0074], ["Ga", 0.8429, 0.1689, 0.9973], ["N", 0.1684, 0.6671, 0.0133], ["N", 0.332, 0.9969, 0.0128], ["N", 0.1711, 0.1682, 0.0133], ["N", 0.3388, 0.5043, 0.0144], ["N", 0.5017, 0.8332, 0.014], ["N", 0.5016, 0.3288, 0.0131], ["N", 0.6674, 0.666, 0.0139], ["N", 0.8367, 0.0009, 0.0131], ["N", 0.6724, 0.1666, 0.0126], ["N", 0.8352, 0.4977, 0.0137], ["N", 0.0046, 0.8336, 0.0127], ["N", 0.0041, 0.3336, 0.0136], ["Ga", 0.1669, 0.6668, 0.0543], ["Ga", 0.3312, 0.9998, 0.0548], ["Ga", 0.1678, 0.168, 0.0543], ["Ga", 0.3331, 0.5002, 0.055], ["Ga", 0.4995, 0.8314, 0.0555], ["Ga", 0.4996, 0.3321, 0.0544], ["Ga", 0.6648, 0.6663, 0.0556], ["Ga", 0.8343, 0.0012, 0.0543], ["Ga", 0.6696, 0.1682, 0.055], ["Ga", 0.834, 0.4978, 0.0555], ["Ga", 0.003, 0.8358, 0.0551], ["Ga", 0.0011, 0.3333, 0.0544], ["N", 0.0, 0.5, 0.0686], ["N", 0.1667, 0.8333, 0.0686], ["N", 0.0, 0.0, 0.0686], ["N", 0.1667, 0.3333, 0.0686], ["N", 0.3333, 0.6667, 0.0686], ["N", 0.3333, 0.1667, 0.0686], ["N", 0.5, 0.5, 0.0686], ["N", 0.6667, 0.8333, 0.0686], ["N", 0.5, 0.0, 0.0686], ["N", 0.6667, 0.3333, 0.0686], ["N", 0.8333, 0.6667, 0.0686], ["N", 0.8333, 0.1667, 0.0686], ["Ga", 0.0, 0.5, 0.1101], ["Ga", 0.1667, 0.8333, 0.1101], ["Ga", 0.0, 0.0, 0.1101], ["Ga", 0.1667, 0.3333, 0.1101], ["Ga", 0.3333, 0.6667, 0.1101], ["Ga", 0.3333, 0.1667, 0.1101], ["Ga", 0.5, 0.5, 0.1101], ["Ga", 0.6667, 0.8333, 0.1101], ["Ga", 0.5, 0.0, 0.1101], ["Ga", 0.6667, 0.3333, 0.1101], ["Ga", 0.8333, 0.6667, 0.1101], ["Ga", 0.8333, 0.1667, 0.1101], ["N", 0.1667, 0.6667, 0.1237], ["N", 0.3333, 1.0, 0.1237], ["N", 0.1667, 0.1667, 0.1237], ["N", 0.3333, 0.5, 0.1237], ["N", 0.5, 0.8333, 0.1237], ["N", 0.5, 0.3333, 0.1237], ["N", 0.6667, 0.6667, 0.1237], ["N", 0.8333, 1.0, 0.1237], ["N", 0.6667, 0.1667, 0.1237], ["N", 0.8333, 0.5, 0.1237], ["N", 0.0, 0.8333, 0.1237], ["N", 1.0, 0.3333, 0.1237], ["Ga", 0.1667, 0.6667, 0.1652], ["Ga", 0.3333, 1.0, 0.1652], ["Ga", 0.1667, 0.1667, 0.1652], ["Ga", 0.3333, 0.5, 0.1652], ["Ga", 0.5, 0.8333, 0.1652], ["Ga", 0.5, 0.3333, 0.1652], ["Ga", 0.6667, 0.6667, 0.1652], ["Ga", 0.8333, 1.0, 0.1652], ["Ga", 0.6667, 0.1667, 0.1652], ["Ga", 0.8333, 0.5, 0.1652], ["Ga", 0.0, 0.8333, 0.1652], ["Ga", 1.0, 0.3333, 0.1652], ["N", 0.0, 0.5, 0.1788], ["N", 0.1667, 0.8333, 0.1788], ["N", 0.0, 0.0, 0.1788], ["N", 0.1667, 0.3333, 0.1788], ["N", 0.3333, 0.6667, 0.1788], ["N", 0.3333, 0.1667, 0.1788], ["N", 0.5, 0.5, 0.1788], ["N", 0.6667, 0.8333, 0.1788], ["N", 0.5, 0.0, 0.1788], ["N", 0.6667, 0.3333, 0.1788], ["N", 0.8333, 0.6667, 0.1788], ["N", 0.8333, 0.1667, 0.1788], ["Ga", 0.0, 0.5, 0.2203], ["Ga", 0.1667, 0.8333, 0.2203], ["Ga", 0.0, 0.0, 0.2203], ["Ga", 0.1667, 0.3333, 0.2203], ["Ga", 0.3333, 0.6667, 0.2203], ["Ga", 0.3333, 0.1667, 0.2203], ["Ga", 0.5, 0.5, 0.2203], ["Ga", 0.6667, 0.8333, 0.2203], ["Ga", 0.5, 0.0, 0.2203], ["Ga", 0.6667, 0.3333, 0.2203], ["Ga", 0.8333, 0.6667, 0.2203], ["Ga", 0.8333, 0.1667, 0.2203], ["N", 0.1667, 0.6667, 0.2338], ["N", 0.3333, 1.0, 0.2338], ["N", 0.1667, 0.1667, 0.2338], ["N", 0.3333, 0.5, 0.2338], ["N", 0.5, 0.8333, 0.2338], ["N", 0.5, 0.3333, 0.2338], ["N", 0.6667, 0.6667, 0.2338], ["N", 0.8333, 1.0, 0.2338], ["N", 0.6667, 0.1667, 0.2338], ["N", 0.8333, 0.5, 0.2338], ["N", 0.0, 0.8333, 0.2338], ["N", 1.0, 0.3333, 0.2338], ["H", 0.3333, 1.0, 0.2555], ["H", 0.1667, 0.1667, 0.2555], ["H", 0.3333, 0.5, 0.2555], ["H", 0.5, 0.8333, 0.2555], ["H", 0.6667, 0.6667, 0.2555], ["H", 0.6667, 0.1667, 0.2555], ["H", 0.8333, 0.5, 0.2555], ["H", 0.0, 0.8333, 0.2555], ["H", 1.0, 0.3333, 0.2555], ["O", 0.5031, 0.4862, 0.9621], ["O", 0.1274, 0.3451, 0.7892], ["O", 0.483, 0.692, 0.6815], ["O", 0.6805, 0.332, 0.9601], ["O", 0.6541, 0.3864, 0.8958], ["Y", 0.466, 0.6486, 0.7293], ["O", 0.2357, 0.1818, 0.7492], ["O", 0.6866, 0.9691, 0.8015], ["N", 0.8291, 0.2928, 0.8177], ["O", 0.1811, 0.1626, 0.9015], ["O", 0.1803, 0.6097, 0.6972], ["Y", 0.4514, 0.8563, 0.7787], ["Y", 0.6332, 0.0921, 0.8312], ["Y", 0.0078, 0.1487, 0.6617], ["O", 0.5256, 0.2059, 0.8548], ["Si", 0.5922, 0.2195, 0.887], ["Y", 0.9539, 0.4136, 0.8627], ["O", 0.8857, 0.2141, 0.6341], ["O", 0.8456, 0.0215, 0.9044], ["O", 0.6463, 0.2881, 0.6335], ["Y", 0.1063, 0.3078, 0.7424], ["N", 0.7348, 0.1961, 0.8855], ["O", 0.4644, 0.591, 0.7748], ["Y", 0.2327, 0.3836, 0.881], ["O", 0.3169, 0.1672, 0.7005], ["Y", 0.496, 0.6456, 0.9374], ["Y", 0.9321, 0.1749, 0.8057], ["O", 0.6936, 0.66, 0.9185], ["O", 0.5693, 0.5622, 0.6349], ["Y", 0.058, 0.846, 0.6485], ["O", 0.7968, 0.7826, 0.7952], ["O", 0.8527, 0.7276, 0.6717], ["O", 0.8663, 0.1845, 0.9589], ["O", 0.3585, 0.5959, 0.9003], ["O", 0.6857, 0.6861, 0.7336], ["Y", 0.833, 0.8671, 0.934], ["O", 0.0859, 0.7283, 0.7336], ["O", 0.5014, 0.3443, 0.7395], ["O", 0.0013, 0.8611, 0.9062], ["N", 0.1803, 0.3455, 0.6431], ["O", 0.6078, 0.1398, 0.6914], ["Y", 0.0108, 0.0032, 0.8709], ["Y", 0.937, 0.748, 0.8217], ["Si", 0.1528, 0.628, 0.7311], ["O", 0.266, 0.2937, 0.842], ["O", 0.7819, 0.506, 0.7438], ["Si", 0.3458, 0.2867, 0.7248], ["O", 0.9555, 0.9622, 0.6343], ["O", 0.8818, 0.1005, 0.8533], ["O", 0.8374, 0.7928, 0.8558], ["N", 0.9605, 0.6336, 0.6249], ["O", 0.2611, 0.8165, 0.8992], ["O", 0.5531, 0.5584, 0.8326], ["Y", 0.7433, 0.0967, 0.7211], ["O", 0.0384, 0.3354, 0.9028], ["Y", 0.4178, 0.1383, 0.662], ["Y", 0.3881, 0.4617, 0.667], ["Y", 0.6663, 0.3454, 0.7109], ["O", 0.8544, 0.4726, 0.6846], ["Y", 0.8484, 0.6411, 0.8922], ["O", 0.2538, 0.6395, 0.6347], ["Y", 0.2314, 0.9816, 0.9235], ["O", 0.1992, 0.3561, 0.9613], ["O", 0.342, 0.1499, 0.9592], ["O", 0.0106, 0.0026, 0.9607], ["O", 0.4643, 0.1353, 0.909], ["O", 0.9015, 0.1287, 0.757], ["O", 0.6917, 0.2306, 0.7502], ["Y", 0.8515, 0.3422, 0.9316], ["Y", 0.6765, 0.0901, 0.6511], ["O", 0.8817, 0.5653, 0.8515], ["Y", 0.8793, 0.6864, 0.7167], ["Y", 0.8623, 0.4118, 0.7745], ["Y", 0.8, 0.8918, 0.7576], ["O", 0.2205, 0.8974, 0.6802], ["O", 0.6593, 0.8236, 0.9618], ["Y", 0.6311, 0.539, 0.7718], ["O", 0.1167, 0.9637, 0.8346], ["N", 0.6056, 0.9162, 0.8665], ["Y", 0.0553, 0.1983, 0.9359], ["O", 0.9632, 0.5348, 0.905], ["O", 0.9999, 0.5014, 0.961], ["Y", 0.3479, 0.7882, 0.6668], ["O", 0.4462, 0.033, 0.8062], ["O", 0.4135, 0.7299, 0.8214], ["N", 0.4521, 0.9746, 0.6378], ["O", 0.1725, 0.8233, 0.9577], ["Y", 0.5124, 0.3257, 0.9372], ["O", 0.6052, 0.8921, 0.7422], ["O", 0.9806, 0.2711, 0.6975], ["Y", 0.6984, 0.7958, 0.6633], ["Y", 0.6519, 0.7888, 0.8307], ["Y", 0.3652, 0.7471, 0.8686], ["Y", 0.1689, 0.6477, 0.9318], ["Y", 0.6529, 0.4338, 0.8353], ["O", 0.253, 0.0897, 0.6323], ["Y", 0.4855, 0.1706, 0.7681], ["O", 0.0454, 0.4766, 0.7453], ["O", 0.3421, 0.6778, 0.9608], ["O", 0.36, 0.9704, 0.7514], ["Y", 0.3256, 0.4923, 0.8125], ["Y", 0.3286, 0.1459, 0.8292], ["O", 0.4955, 0.316, 0.8013], ["Si", 0.7565, 0.0508, 0.8797], ["O", 0.9717, 0.9016, 0.7313], ["O", 0.1809, 0.5074, 0.8519], ["N", 0.3162, 0.4149, 0.7145], ["O", 0.7749, 0.0009, 0.6822], ["Y", 0.0361, 0.4489, 0.668], ["O", 0.6606, 0.8941, 0.6299], ["O", 0.3016, 0.6902, 0.7475], ["Y", 0.7375, 0.5035, 0.6504], ["O", 0.7942, 0.5371, 0.7994], ["O", 0.5465, 0.3853, 0.6778], ["Y", 0.1952, 0.9648, 0.7259]]}, "definitions": "The barrier for holes is the channel's valence edge less the insulator's, and that for electrons is the insulator's conduction edge less the channel's. By our own rule, the glass's valence edge passes over one filled level for every 20 anions, which in oxides usually puts it 0.2 to 0.7 eV under the highest, and with nitrogen can put it further. Its conduction edge passes over up to as many empty levels that are spread over fewer than ten atoms.", "run_times": ["r²SCAN and HSE06 on the channel's crystal (4 atoms): 11 s on 16 vCPUs (Intel Xeon).", "melt, quench and vibrations of the glass with PET-MAD, 6 runs (99 atoms): 2,158 to 2,741 s each on 4 vCPUs (AMD EPYC).", "r²SCAN relaxation of the glass in the DFT code, 6 runs (99 atoms): 175 to 504 s each on 16 vCPUs (AMD EPYC, Intel Xeon).", "levels of the glass in the DFT code, once with HSE06 and twice with dielectric-dependent PBE0, 6 runs (99 atoms): 181 to 263 s each on 16 vCPUs (AMD EPYC).", "melt and quench of the insulator on the channel with PET-MAD, 10 runs (283 atoms): 1,406 to 5,101 s each on 16 vCPUs (AMD EPYC).", "r²SCAN relaxation of the stack in the DFT code, 10 runs (373 atoms): 335 to 812 s each on 16 vCPUs (AMD EPYC, Intel Xeon)."]}